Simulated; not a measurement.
{"formula": "C14H24O2", "space_group": "P2_1", "property": "Bader charges", "method": {"name": "r²SCAN+rVV10, with Bader's analysis of the density", "program": "our DFT code", "known_error": "In our tests on over 100 crystals, our DFT code's and VASP's mean charges of an element differed by 0.01 e in the median, and by about 0.3 e at most, in perchlorates, where our DFT code's match a calculation with all the electrons."}, "notes": ["Sites are numbered by element in the order of the structure's list, and are given only where an element's atoms differ by 0.05 e or more.", "A Bader charge is not an oxidation state: in a salt it's usually smaller, and in an alloy it also counts how the atoms share the space.", "Our own script averages the atoms' charges, and gives any maximum of the density on a bond between two like atoms of a non-metal or metalloid to those atoms.", "The remaining notes are on the crystal's structure and ground state.", "In a crystal of molecules, the gap in r²SCAN+rVV10 was typically 35 to 45% narrower than by G₀W₀ in our tests."], "structure": {"cell": {"a": 6.375, "b": 9.181, "c": 10.154, "beta": 97.7}, "sites": [["C", "2a", 0.0507, 0, 0.0946], ["C", "2a", 0.1197, 0.9483, 0.2335], ["C", "2a", 0.1825, 0.7548, 0.6126], ["C", "2a", 0.1869, 0.108, 0.6439], ["C", "2a", 0.1838, 0.899, 0.8908], ["C", "2a", 0.2186, 0.0107, 0.0041], ["C", "2a", 0.2241, 0.1648, 0.9466], ["C", "2a", 0.3654, 0.9111, 0.8072], ["C", "2a", 0.3785, 0.0649, 0.7445], ["C", "2a", 0.3804, 0.781, 0.712], ["C", "2a", 0.3997, 0.1764, 0.8592], ["C", "2a", 0.4061, 0.4481, 0.4223], ["C", "2a", 0.4198, 0.5711, 0.3227], ["C", "2a", 0.4218, 0.3008, 0.3561], ["H", "2a", -0.0119, 0.9454, 0.2917], ["H", "2a", 0.0295, 0.9188, 0.8319], ["H", "2a", 0.0362, 0.087, 0.6801], ["H", "2a", 0.0412, 0.7483, 0.6625], ["H", "2a", 0.0692, 0.1885, 0.8903], ["H", "2a", 0.1556, 0.8393, 0.5368], ["H", "2a", 0.1905, 0.84, 0.2299], ["H", "2a", 0.1943, 0.2249, 0.6239], ["H", "2a", 0.179, 0.7894, 0.9324], ["H", "2a", 0.183, 0.0526, 0.5488], ["H", "2a", 0.1999, 0.6512, 0.5627], ["H", "2a", 0.2473, 0.0193, 0.279], ["H", "2a", 0.2506, 0.2443, 0.0272], ["H", "2a", 0.2557, 0.4541, 0.4629], ["H", "2a", 0.2837, 0.5629, 0.2442], ["H", "2a", 0.2866, 0.2883, 0.2778], ["H", "2a", 0.304, 0.6187, 0.8296], ["H", "2a", 0.3718, 0.9885, 0.0628], ["H", "2a", 0.4027, 0.2868, 0.8178], ["H", "2a", 0.4091, 0.6776, 0.3701], ["H", "2a", 0.4128, 0.2116, 0.4265], ["H", "2a", 0.4482, 0.6589, 0.0786], ["H", "2a", 0.4704, 0.9595, 0.4921], ["H", "2a", 0.5117, 0.9019, 0.8778], ["O", "2a", 0.1328, 0.5347, 0.9437], ["O", "2a", 0.4253, 0.6504, 0.7881]], "relaxed_in": "r²SCAN+rVV10", "starting_structure": "a measured one from the Crystallography Open Database"}, "values": {"mean_charges_e": {"C": 0.11, "H": 0.03, "O": -1.2}, "charges_of_unlike_sites_e": {"C1": 0.99, "C2": -0.08, "C3": -0.03, "C4": -0.03, "C5": 0.0, "C6": 0.02, "C7": 0.02, "C8": 0.02, "C9": 0.07, "C10": 0.54, "C11": 0.01, "C12": 0.02, "C13": 0.01, "C14": 0.02, "H1": 0.03, "H2": -0.01, "H3": 0.0, "H4": 0.0, "H5": -0.01, "H6": 0.0, "H7": 0.05, "H8": 0.0, "H9": 0.02, "H10": -0.01, "H11": 0.02, "H12": 0.08, "H13": 0.02, "H14": -0.01, "H15": -0.01, "H16": -0.01, "H17": 0.6, "H18": 0.04, "H19": -0.01, "H20": -0.01, "H21": 0.0, "H22": 0.02, "H23": -0.01, "H24": 0.0, "O1": -1.22, "O2": -1.17}, "mean_basin_volumes_Å3": {"C": 7.7, "H": 6.3, "O": 16.5}}, "ground_state": {"method": "r²SCAN+rVV10", "program": "our DFT code", "energy_above_hull_meV_per_atom": 81, "magnetic_order": "none"}, "notes_on_the_results": {"notes": ["The remaining notes are on the crystal's structure and ground state.", "Its volume ends 6% smaller than in the measured structure from which it began. The calculation leaves out thermal and zero-point expansion."]}, "run_times": {"this_property": ["Our DFT code, r²SCAN+rVV10 single point with Bader charges (80 atoms, 60 k-points): 39 s on 16 vCPUs (Intel Xeon)."]}}